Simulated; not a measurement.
{"formula": "Ag4TiTe4", "space_group": "I-42m", "property": "infrared spectrum", "method": {"name": "r²SCAN+rVV10, from the harmonic vibrations at Γ and the Born charges, with the response to a field in r²SCAN", "program": "dft", "known_error": "In our tests of r²SCAN on 200 measured infrared and Raman lines of 41 crystals, half of the frequencies were within 1.6% and nine in ten within 7%, soft ones worst, but no intensity was compared with a measurement."}, "notes": ["By symmetry, the optical modes are 3A1 + B1, seen in Raman spectra alone; 4B2 + 7E, seen in both Raman and infrared spectra; and 2A2, seen in neither.", "Only a few kinds of bond are examined in naming a mode's motion, so it may also stretch others.", "The lines are at their harmonic, transverse frequencies. Stability away from Γ wasn't calculated. Intensities are areas, averaged over directions and for a mole of the formula as it's written. A relative one has the largest as 100, and is null where symmetry forbids the line. Brackets give the direction of the field that is absorbed. Only the main shares of the kinetic energy are given.", "The values leave out spin–orbit coupling.", "The remaining notes are on the crystal's structure and ground state.", "r²SCAN+rVV10 puts Cu's and Ag's filled d levels too high, so such a compound's gap is typically 0.6 to 1.1 eV too narrow, and can close.", "With spin–orbit coupling a gap in r²SCAN+rVV10 is usually too narrow, so it needn't be nearer the real one than the gap without."], "structure": {"cell": {"a": 6.408, "c": 12.61}, "sites": [["Ag", "4c", 0, 0.5, 0], ["Ag", "4e", 0, 0, 0.2505], ["Ti", "2a", 0, 0, 0], ["Te", "8i", 0.2428, 0.2428, 0.1226]], "relaxed_in": "r²SCAN+rVV10", "starting_structure": "a calculated one, made by putting other elements into a structure from the Materials Project or the Crystallography Open Database and relaxing it with the learned potential PET-OMat"}, "values": {"infrared_active_lines": 11, "strongest_line_cm-1": 250, "its_intensity_km_per_mol": 229, "total_intensity_km_per_mol": 500, "highest_polar_longitudinal_frequency_cm-1": 255, "lines": [{"frequency_cm-1": 28, "symmetry": "E (⊥ c)", "relative_intensity": 0, "raman_active": true, "kinetic_energy": "Ag 55%, Te 45%"}, {"frequency_cm-1": 35, "symmetry": "A2", "relative_intensity": null, "raman_active": false, "kinetic_energy": "Ag 60%, Te 40%"}, {"frequency_cm-1": 53, "symmetry": "E (⊥ c)", "relative_intensity": 0, "raman_active": true, "kinetic_energy": "Ag 75%, Te 25%"}, {"frequency_cm-1": 61, "symmetry": "A1", "relative_intensity": null, "raman_active": true, "kinetic_energy": "Ag 72%, Te 28%"}, {"frequency_cm-1": 95, "symmetry": "E (⊥ c)", "relative_intensity": 18, "raman_active": true, "kinetic_energy": "Ag 83%, Te 16%"}, {"frequency_cm-1": 97, "symmetry": "B2 (∥ c)", "relative_intensity": 9, "raman_active": true, "kinetic_energy": "Ag 92%"}, {"frequency_cm-1": 114, "symmetry": "B2 (∥ c)", "relative_intensity": 6, "raman_active": true, "kinetic_energy": "Te 57%, Ag 27%, Ti 16%"}, {"frequency_cm-1": 119, "symmetry": "E (⊥ c)", "relative_intensity": 22, "raman_active": true, "kinetic_energy": "Ag 54%, Te 33%", "motion": "stretches Ag–Te"}, {"frequency_cm-1": 124, "symmetry": "B1", "relative_intensity": null, "raman_active": true, "kinetic_energy": "Te 100%"}, {"frequency_cm-1": 137, "symmetry": "A1", "relative_intensity": null, "raman_active": true, "kinetic_energy": "Te 85%, Ag 15%"}, {"frequency_cm-1": 139, "symmetry": "B2 (∥ c)", "relative_intensity": 4, "raman_active": true, "kinetic_energy": "Te 65%, Ag 35%", "motion": "stretches Ag–Te"}, {"frequency_cm-1": 145, "symmetry": "A2", "relative_intensity": null, "raman_active": false, "kinetic_energy": "Te 60%, Ag 40%", "motion": "stretches Ag–Te"}, {"frequency_cm-1": 147, "symmetry": "E (⊥ c)", "relative_intensity": 0, "raman_active": true, "kinetic_energy": "Te 55%, Ag 45%", "motion": "stretches Ag–Te"}, {"frequency_cm-1": 149, "symmetry": "E (⊥ c)", "relative_intensity": 2, "raman_active": true, "kinetic_energy": "Te 56%, Ag 43%", "motion": "stretches Ag–Te"}, {"frequency_cm-1": 168, "symmetry": "A1", "relative_intensity": null, "raman_active": true, "kinetic_energy": "Te 87%", "motion": "stretches Ag–Te"}, {"frequency_cm-1": 248, "symmetry": "B2 (∥ c)", "relative_intensity": 57, "raman_active": true, "kinetic_energy": "Ti 80%, Te 19%", "motion": "stretches Ti–Te"}, {"frequency_cm-1": 250, "symmetry": "E (⊥ c)", "relative_intensity": 100, "raman_active": true, "kinetic_energy": "Ti 79%, Te 19%", "motion": "stretches Ti–Te"}]}, "ground_state": {"method": "r²SCAN+rVV10", "program": "dft", "energy_above_hull_meV_per_atom": 52, "magnetic_order": "none"}, "notes_on_the_results": {"notes": ["The Born charges, as means over directions and each element's atoms, are 0.77 for Ag, 1.73 for Ti and −1.20 for Te. A line's dipole needn't follow from the mean Born charges, since their principal values run from 0.46 to 1.26 for Ag and from −2.75 to −0.39 for Te."]}, "run_times": {"this_property": ["r²SCAN+rVV10 finite-difference Γ-point phonons with their ground state (9 atoms, 5×5×5 k-mesh): 2.2 min on 16 vCPUs (Intel Xeon).", "r²SCAN DFPT permittivity and Born charges with their ground state (9 atoms, 5×5×5 k-mesh, further k-points of its own for the field's response): 26 s on 16 vCPUs (AMD EPYC).", "Together these used 42 vCPU-minutes."]}}